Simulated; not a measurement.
{"formula": "PbInTiBr6", "space_group": "P1", "property": "relaxed structure and formation energy", "method": {"name": "r²SCAN+U+rVV10 (U = 1.4 eV on Ti)", "program": "dft", "known_error": "On oxides and halides with a U in our tests, it missed measured formation enthalpies by 0.03 eV per atom and volumes by 2% on average. Its competing phases and elements may have used any of our builds. Put on one zero, their energies agreed within 0.13 meV per atom in nine of ten, but about one magnetic run in fifty ended in another state."}, "notes": ["A learned potential took the relaxation's first steps, and DFT finished it. No distortion of lower symmetry was looked for, except any that an order of spins or orbitals brings, so the crystal may be unstable against one.", "The values with spin–orbit coupling rest on a further run, with no atom moved and the spins started along c. All the others leave it out. In our tests on four compounds of Pb, formation energies lay 0.12 eV per atom below measured enthalpies on average without the coupling, and 0.03 below with it.", "The hull is built from a list of measured and predicted phases of these elements, in the same method. Most of those were relaxed by a learned potential and then loosely by DFT, which in a few left the potential's cell as it was.", "The energies of the metals with a U, and of O₂, F₂ and Cl₂, each have a shift that is fitted to measured formation enthalpies.", "A label such as Br1 counts that element's sites, in the structure's order.", "Our list of phases has no other structure of this formula, so none was compared.", "In our tests on five chlorides and bromides, the gap in r²SCAN with a U was up to 1.5 eV too narrow.", "r²SCAN+U+rVV10 can choose the wrong magnetic order, or give one to a crystal that really has none.", "A U can give moments to a compound with one d electron that really has none, as it does the metal SrVO₃, and VO₂, whose ions really pair.", "With a U, an order of the d orbitals can distort a crystal far more than it really does."], "caution": "Some of these results are doubtful; see the notes after them.", "values": {"formation_energy_eV_per_atom": -1.13, "energy_above_hull_meV_per_atom": 27, "band_gap_eV": 1.43, "gap_is_direct": false, "least_direct_gap_eV": 1.45, "density_g_per_cm3": 5.11, "volume_Å3_per_atom": 30.64, "magnetic_order": "ferromagnetic", "kind_of_order_is_decided_in_this_method": false, "net_moment_μB_per_formula_unit": 1.0, "formation_energy_with_spin_orbit_eV_per_atom": -1.096, "band_gap_with_spin_orbit_eV": 1.39, "dimensions_of_bonding": 2, "is_polar": true, "nearest_neighbours_Å": {"Ti–Br": 2.54, "Pb–Br": 2.93, "In–Br": 3.2}, "neighbours": {"Pb": "6 Br at 2.93 to 3.23 Å", "In": "6 Br at 3.20 to 3.35 Å", "Ti": "6 Br at 2.54 to 2.65 Å [TiBr₆ octahedron, angles 86 to 94°]", "Br1, Br2, Br3, Br4, Br5 and Br6": "1 Ti at 2.54 to 2.65 Å, 1 Pb at 2.93 to 3.23 Å and 1 In at 3.20 to 3.35 Å"}, "lowest_mixture_of_other_formulas": [{"formula": "TiBr3", "space_group": "P-1", "share_of_atoms": 0.444, "formation_energy_eV_per_atom": -1.432, "structure_is_from": "the Materials Project"}, {"formula": "Pb2InBr5", "space_group": "P2_1/c", "share_of_atoms": 0.444, "formation_energy_eV_per_atom": -0.985, "structure_is_by_analogy": true}, {"formula": "InBr", "space_group": "Cmcm", "share_of_atoms": 0.111, "formation_energy_eV_per_atom": -0.741, "structure_is_from": "the Materials Project"}], "energy_above_that_mixture_meV_per_atom": 27}, "structure": {"cell": {"a": 6.011, "b": 7.243, "c": 7.259, "alpha": 60.75, "beta": 89.57, "gamma": 89.92}, "sites": [["Pb", "1a", 0, 0, 0], ["In", "1a", 0.7288, 0.6765, 0.6677], ["Ti", "1a", 0.9143, 0.3403, 0.3324], ["Br", "1a", 0.1425, 0.0015, 0.415], ["Br", "1a", 0.1446, 0.4245, 0.5742], ["Br", "1a", 0.1466, 0.5871, 0.9972], ["Br", "1a", 0.6597, 0.1143, 0.668], ["Br", "1a", 0.6611, 0.2346, 0.1123], ["Br", "1a", 0.6616, 0.6736, 0.2275]], "relaxed_in": "r²SCAN+U+rVV10 (U = 1.4 eV on Ti)", "before_relaxation": {"source": "a calculated one from the Alexandria database", "space_group": "P312", "cell": {"a": 7.417, "c": 6.906}, "sites": [["Pb", "1a", 0, 0, 0], ["In", "1d", "1/3", "2/3", 0.5], ["Ti", "1e", "2/3", "1/3", 0], ["Br", "6l", 0.3769, 0.0538, 0.7776]]}}, "notes_on_the_results": {"notes": ["The lowest orders that were compared lie within 1 meV per magnetic atom of each other, so in this method the crystal would order only below about 10 K, if at all, unless other pairs of spins couple more strongly.", "The crystal's relaxation moved far from the starting structure.", "The crystal's relaxation began in space group P312 with 9 atoms in the primitive cell, and didn't keep that symmetry.", "Through its 6 Br, Pb shares edges with 3 In and 3 Ti. Through its 6 Br, In shares edges with 3 Pb and 3 Ti. Through its 6 Br, Ti shares edges with 3 Pb and 3 In.", "The strongest bonds, judged by their lengths, form layers, and the shortest contact between those is Br–Br at 3.69 Å.", "The formation energy is relative to fcc Pb, fcc In, Ti's fitted energy and solid Br₂.", "The magnetic order is undecided, since the lowest states are too close to rank with confidence.", "The gap depends on the order: in r²SCAN+U+rVV10 and on the same k-points, another state, with opposed spins and no net moment, has a gap that is 0.13 eV wider.", "Occupations of the d shells' natural orbitals, out of 1 for each spin, with U = 1.4 eV on Ti: Ti, majority 0.99, 0.30, 0.23, 0.11 × 2 and minority 0.25, 0.22, 0.09 × 2, 0.06.", "The electrons with a U may settle in several states, and this is the lowest that a search found in this cell. The orbitals with a U have less symmetry than the starting structure, and the atoms were free to follow.", "The band gap is indirect, from the zone-boundary point k = (0.5, 0, 0) to a point near k = (−0.39, 0.29, 0.08). At their nearest, the two edges' k-points lie 0.29 Å⁻¹ apart. Both edges of the gap belong to the majority spin. The least direct gap within one spin lies at the zone-boundary point k = (0.5, 0, 0). Here k is in the reciprocal axes of the conventional cell."]}, "run_times": {"relaxation_and_ground_state": ["The learned potential PET-MAD, first guess at the structure, which DFT may not use (9 atoms): 9 s on 4 vCPUs (AMD EPYC).", "r²SCAN+U+rVV10 single point (9 atoms, 4×4×4 k-mesh, spin-polarised): 85 s on 4 vCPUs (Intel Xeon).", "r²SCAN+U+rVV10 search for the lowest filling of the orbitals, 3 runs (9 atoms, spin-polarised, light settings): from 34 s (8 k-points) to 5.6 min (12 k-points) on 4 vCPUs (Intel Xeon), summing to 9.8 min.", "r²SCAN+U+rVV10 single point, 10 runs (9 atoms): from 17 s (3×3×3 k-mesh, spin-polarised, light settings) to 1.8 min (96 k-points, spin-polarised, light settings) on 4 vCPUs (Intel Xeon), summing to 7.2 min.", "r²SCAN+U+rVV10 single point, 15 runs (spin-polarised, light settings): from 10 s (9 atoms, 48 k-points) to 1.7 min (18 atoms, 48 k-points) on 16 vCPUs (Intel Xeon), summing to 7.2 min.", "r²SCAN+U+rVV10 relaxation, 7 runs (spin-polarised): from 11 s (9 atoms, 32 k-points, 2 steps) to 1.8 min (9 atoms, 36 k-points, 19 steps) on 16 vCPUs (Intel Xeon), summing to 5.7 min.", "r²SCAN+U+rVV10 single point with band energies, 4 runs (9 atoms, spin-polarised): from 15 s (36 k-points, bands at 21 k-points) to 48 s (160 k-points, bands at 144 k-points) on 16 vCPUs (Intel Xeon), summing to 2.2 min.", "r²SCAN+U+rVV10+SOC single point with band energies (9 atoms, 36 k-points, bands at 21 k-points): 1.9 min on 16 vCPUs (Intel Xeon).", "Together these used 5.8 vCPU-hours."]}}